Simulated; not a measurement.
{"formula": "Pr2O3", "space_group": "P-3m1", "property": "relaxed structure and ground state", "method": {"name": "PBE", "program": "VASP 6.6.1", "in_general": "The crystal is relaxed with density functional theory in VASP, a plane-wave PAW code, using PBE, a GGA functional, with spin. DFT starts from a learned potential's guess (PET-MAD or PET-OMat) where that lies near the starting structure, and from the starting structure too where the guess goes far. A few collinear magnetic orders are tried wherever a moment survives, and the relaxation keeps the starting symmetry unless such an order lowers it. All this is at 0 K, for perfectly ordered crystals, without zero-point energy, spin–orbit coupling, a Hubbard U or long-range dispersion forces. VASP gives the energies, forces and stresses, and our own optimiser moves the atoms and the cell, with the stress corrected for the finite cutoff.", "caveats": ["Holding 4f in the core can leave false steps in formation energy against La and Lu, which keep it in the valence. We haven't measured them in PBE. A frozen 4f shell overstates the lanthanides' contraction. In our r²SCAN tests against measured cells, insulators' volumes were typically 2% too large with Pr or Nd and 1 to 2% too small with Dy to Tm, against 0.5% too large with Y, La or Lu.", "A structure of 1926 has it in P321. This is the accepted one, in P-3m1.", "Our PAW files hold the 4f electrons of Pr in the core, as those of a trivalent ion, so its 4f moments and levels are left out unless a method treats that shell by name."]}, "notes": ["Pr is calculated as trivalent, with its 4f electrons held in the core, so their moment and levels are left out.", "Holding 4f in the core can leave false steps in formation energy against La and Lu, which keep it in the valence. We haven't measured them in PBE. A frozen 4f shell overstates the lanthanides' contraction. In our r²SCAN tests against measured cells, insulators' volumes were typically 2% too large with Pr or Nd and 1 to 2% too small with Dy to Tm, against 0.5% too large with Y, La or Lu."], "structure": {"cell": {"a": 3.897, "c": 6.134}, "sites": [["Pr", "2d", "1/3", "2/3", 0.2488], ["O", "1a", 0, 0, 0], ["O", "2d", "1/3", "2/3", 0.6445]], "relaxed_in": "PBE", "starting_structure": "a calculated one from the Materials Project", "before_relaxation": {"space_group": "P-3m1", "cell": {"a": 3.889, "c": 6.059}, "sites": [["Pr", "2d", "1/3", "2/3", 0.2472], ["O", "1a", 0, 0, 0], ["O", "2d", "1/3", "2/3", 0.6455]]}}, "values": {"volume_Å3_per_atom": 16.14, "density_g_per_cm3": 6.79, "formation_energy_eV_per_atom": -3.268, "band_gap_eV": 3.77, "least_direct_gap_eV": 4.09, "magnetic_order_without_4f_moments": "none"}, "notes_on_the_results": {"notes": ["Relaxed Pr₂O₃: space group P-3m1, 5 atoms in the primitive cell, 16.14 Å³ per atom, 6.79 g/cm³", "Neighbours: Pr has 7 O (3 at 2.34, 1 at 2.43 and 3 at 2.72 Å). O1 has 6 Pr at 2.72 Å. O2 has 4 Pr (3 at 2.34 and 1 at 2.43 Å). The shortest Pr–Pr distance is 3.79 Å.", "Formation energy: −3.268 eV per atom, from double hcp Pr (space group P6_3/mmc) and O₂ molecules.", "Magnetism: no moments survive from a start with parallel spins. Pr's 4f moment is left out, since its 4f electrons are held in the core.", "Band gap (PBE): 3.77 eV, indirect, from Γ to K. The least direct gap is 4.09 eV, at K."]}, "run_times": {"this_calculation": ["VASP, PBE single point, 2 runs (5 atoms): 12 s (75 k-points, spin-polarised, light settings) and 15 s (288 k-points) on 16 vCPUs.", "The learned potential PET-OMat, finite-difference Hessian to precondition DFT's relaxation (5 atoms): 9 s on 4 vCPUs (AMD EPYC).", "VASP, PBE relaxation (5 atoms, 75 k-points, 2 steps): 18 s on 16 vCPUs (Intel Xeon).", "VASP, PBE single point with band energies (5 atoms, 144 k-points, bands at 108 k-points): 19 s on 16 vCPUs (AMD EPYC).", "Together these used 18 vCPU-minutes."]}}